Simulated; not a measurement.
{"material": "amorphous Be₀.₆Tb₀.₄O₁.₂ on GaN", "family": "amorphous insulators on GaN and silicon carbide", "design": {"channel": "GaN", "host": "Be", "guest": "Tb", "share": 0.4, "nitrogen": 0}, "what": "one cell of amorphous Be₀.₆Tb₀.₄O₁.₂", "formula": "Be33Tb22O66", "method": "Quenched from the melt with the learned potential PET-MAD, which also gave the vibrations, and relaxed with its cell in r²SCAN (our DFT code). The gap with vibrations is from one snapshot, so its difference from the gap at rest is noisy. A gap is at Γ. It passes over one filled level for every 20 anions, and up to as many empty ones that are spread over fewer than ten atoms. The optical permittivity is from r²SCAN in VASP.", "check_against_measurements": {"summary": "Barriers for holes were compared with 18 photoemission values from three groups, mostly of simple oxides on GaN. A change of insulator within one group's values was 0.63 eV off, against 1.03 eV for predicting no change, but among the metal oxides alone it was hardly better than predicting no change. Barriers for electrons failed the same check (1.6 eV off, no better than no change), and oxynitrides, the interface's own dipole and the other properties are unchecked.", "properties": {"barrier for holes": {"bar": "missed, with an error in a change of 0.63 eV, where 0.5 was allowed and predicting no change gives 1.03", "least_change_taken_as_resolved": "0.65 eV"}}, "failed": {"barrier for electrons": "an error in a change of 1.63 eV, against a bar of 0.50 and 1.60 for predicting no change"}}, "known_limit": "Against 12 measured cases on GaN and SiC, ten of this method's conduction edges were within about 0.8 eV, as often high as low. MgO's was about 3 eV too low, and that of an oxide of Al and Ti 1.5 eV too high. So a change in the barrier for electrons between insulators was no better than predicting none. Where our DFT code holds a lanthanide's 4f shell in the core, it uses pslibrary's PAW files with an added f projector. That projector was set by agreement with VASP, so a repeat in VASP isn't wholly independent.", "caveats": ["The learned potential treated Tb as Y. DFT has Tb with its 4f shell in the core, so the edges leave out any 4f levels.", "By our own rule, a cell is partly crystallised if its cations' strongest Bragg peak is over half a perfect crystal's. Glassy ones have 0.15 to 0.4 of it, and some lie between.", "The hybrid's gaps of these glasses can miss those of real films by about 2 eV either way. Silica's is 9.9 eV against a measured 8.9 (Afanas'ev and Stesmans, 2000), and MgO's barriers on GaN are 2.3 eV for holes and 0.1 for electrons, against a measured 1.2 and 2.8 (Supardan and colleagues, 2019)."], "quench_ps": 14.4, "partly_crystallised": false, "density_g_cm3": 5.909, "optical_permittivity_zz": 3.406, "gap_ev": {"r2scan": 4.619, "hse06": 5.676, "dielectric_dependent_pbe0": 6.824, "dielectric_dependent_pbe0_with_vibrations": 6.613}, "cations": {"Be": {"anions_around": 3.545, "median_bond_angstrom": 1.6}, "Tb": {"anions_around": 7.182, "median_bond_angstrom": 2.341}}, "largest_force_left_ev_angstrom": 0.034, "structure_from_learned_potential": {"lattice_angstrom": [[11.064, 0.0, 0.0], [0.0, 11.064, 0.0], [0.0, 0.0, 11.064]], "sites_fractional": [["Be", 0.2433, 0.9334, 0.0146], ["Be", 0.3574, 0.9887, 0.4269], ["O", 0.1229, 0.3362, 0.8955], ["Be", 0.9848, 0.8188, 0.6108], ["O", 0.4288, 0.3639, 0.3725], ["O", 0.3302, 0.3955, 0.1151], ["O", 0.7584, 0.3457, 0.923], ["Tb", 0.0795, 0.1792, 0.0235], ["Tb", 0.8099, 0.9903, 0.9996], ["O", 0.8, 0.2043, 0.3198], ["Be", 0.8961, 0.7876, 0.2104], ["O", 0.9335, 0.5104, 0.0529], ["Be", 0.0302, 0.6228, 0.0804], ["O", 0.0256, 0.9477, 0.5741], ["O", 0.533, 0.7487, 0.4577], ["O", 0.5887, 0.6222, 0.6491], ["Be", 0.9527, 0.7862, 0.8703], ["Tb", 0.7981, 0.3884, 0.1247], ["O", 0.9319, 0.0417, 0.1552], ["Tb", 0.0954, 0.9974, 0.7595], ["O", 0.8198, 0.8314, 0.8793], ["O", 0.0881, 0.7052, 0.5757], ["O", 0.6379, 0.0612, 0.0551], ["O", 0.1715, 0.5653, 0.0453], ["Tb", 0.638, 0.4734, 0.7707], ["Tb", 0.8975, 0.3154, 0.483], ["O", 0.1773, 0.6692, 0.3711], ["O", 0.9469, 0.0951, 0.8908], ["Be", 0.3411, 0.1675, 0.8303], ["O", 0.8927, 0.4522, 0.312], ["O", 0.4446, 0.7814, 0.8209], ["Be", 0.1416, 0.7334, 0.714], ["Be", 0.1365, 0.023, 0.357], ["Tb", 0.239, 0.2929, 0.3513], ["O", 0.131, 0.9019, 0.2833], ["Be", 0.9258, 0.1592, 0.2479], ["O", 0.2191, 0.1939, 0.1642], ["O", 0.4197, 0.6167, 0.2989], ["Be", 0.3088, 0.8063, 0.8388], ["Be", 0.6986, 0.6957, 0.22], ["O", 0.9689, 0.2782, 0.1741], ["O", 0.993, 0.6989, 0.9633], ["O", 0.5819, 0.7809, 0.2329], ["Be", 0.2707, 0.6896, 0.0419], ["O", 0.5144, 0.3904, 0.6068], ["Be", 0.8867, 0.5073, 0.6604], ["O", 0.604, 0.3375, 0.1277], ["Be", 0.4084, 0.3216, 0.6729], ["O", 0.6699, 0.4226, 0.4215], ["O", 0.7881, 0.7931, 0.1277], ["O", 0.0199, 0.8062, 0.7563], ["O", 0.7601, 0.656, 0.351], ["Tb", 0.3112, 0.4396, 0.9154], ["Be", 0.9433, 0.0535, 0.5421], ["O", 0.0116, 0.0885, 0.3597], ["Be", 0.2747, 0.5485, 0.6809], ["O", 0.2545, 0.7384, 0.1821], ["O", 0.6408, 0.0254, 0.334], ["O", 0.8544, 0.7724, 0.566], ["Be", 0.2892, 0.6553, 0.2896], ["Be", 0.2767, 0.8752, 0.2344], ["Be", 0.3497, 0.1241, 0.6292], ["Be", 0.4914, 0.6844, 0.9066], ["O", 0.2662, 0.0782, 0.3616], ["Tb", 0.5076, 0.5506, 0.4773], ["Be", 0.778, 0.5142, 0.3944], ["O", 0.6903, 0.57, 0.1431], ["O", 0.399, 0.0073, 0.5598], ["Tb", 0.7913, 0.6533, 0.9911], ["O", 0.3327, 0.248, 0.5538], ["O", 0.1724, 0.0252, 0.9464], ["O", 0.0938, 0.3345, 0.4751], ["O", 0.9792, 0.1673, 0.6301], ["O", 0.5724, 0.2135, 0.4918], ["O", 0.4533, 0.189, 0.7395], ["O", 0.2429, 0.1302, 0.7321], ["O", 0.8966, 0.8622, 0.3272], ["O", 0.8345, 0.5745, 0.774], ["O", 0.433, 0.1579, 0.1958], ["Tb", 0.7246, 0.7492, 0.7188], ["Be", 0.341, 0.2452, 0.0998], ["O", 0.975, 0.406, 0.7028], ["Tb", 0.5841, 0.2407, 0.2954], ["Tb", 0.6201, 0.0861, 0.6392], ["Tb", 0.7135, 0.8474, 0.4355], ["O", 0.3616, 0.2188, 0.9572], ["O", 0.799, 0.0515, 0.5116], ["Tb", 0.9587, 0.6615, 0.4192], ["Tb", 0.4362, 0.8085, 0.6244], ["O", 0.251, 0.8047, 0.9628], ["O", 0.8647, 0.5166, 0.5243], ["O", 0.3197, 0.6214, 0.5686], ["O", 0.3999, 0.6217, 0.9991], ["O", 0.6234, 0.8925, 0.6297], ["Tb", 0.5285, 0.965, 0.1812], ["O", 0.1375, 0.436, 0.2499], ["Tb", 0.5795, 0.2272, 0.9477], ["Tb", 0.8538, 0.2352, 0.7839], ["Be", 0.4787, 0.7588, 0.3295], ["Be", 0.1273, 0.7574, 0.2556], ["O", 0.6235, 0.6437, 0.8915], ["O", 0.317, 0.9658, 0.1334], ["Tb", 0.1407, 0.2959, 0.6598], ["O", 0.0075, 0.6996, 0.2044], ["Be", 0.4528, 0.2948, 0.4934], ["O", 0.504, 0.411, 0.8942], ["Be", 0.2016, 0.669, 0.5063], ["Be", 0.2076, 0.4652, 0.1392], ["Be", 0.0056, 0.3987, 0.2456], ["Be", 0.9756, 0.9691, 0.2762], ["O", 0.2449, 0.8385, 0.7187], ["O", 0.3817, 0.8782, 0.3378], ["O", 0.3065, 0.4146, 0.7148], ["O", 0.1862, 0.602, 0.7735], ["O", 0.698, 0.1166, 0.8159], ["Be", 0.3046, 0.0905, 0.2097], ["Tb", 0.5015, 0.5139, 0.1342], ["O", 0.7413, 0.314, 0.6345], ["Be", 0.639, 0.3369, 0.5397], ["Be", 0.7532, 0.0903, 0.3869], ["Tb", 0.0269, 0.5124, 0.8693]]}, "structure_after_r2scan": {"lattice_angstrom": [[11.111, 0.236, 0.003], [0.236, 11.037, -0.172], [0.003, -0.172, 11.122]], "sites_fractional": [["Be", 0.2442, 0.9347, 0.0133], ["Be", 0.3514, 0.9873, 0.4225], ["O", 0.1242, 0.3366, 0.8888], ["Be", 0.9814, 0.8154, 0.6133], ["O", 0.4321, 0.3646, 0.3766], ["O", 0.3317, 0.3973, 0.1182], ["O", 0.7589, 0.3522, 0.9225], ["Tb", 0.0887, 0.1879, 0.0159], ["Tb", 0.8148, 0.0008, 0.996], ["O", 0.7972, 0.1995, 0.3176], ["Be", 0.8931, 0.7877, 0.2148], ["O", 0.935, 0.5098, 0.0501], ["Be", 0.0291, 0.6219, 0.0804], ["O", 0.0251, 0.9386, 0.5719], ["O", 0.5299, 0.7491, 0.4589], ["O", 0.5832, 0.6287, 0.6537], ["Be", 0.9493, 0.7878, 0.8729], ["Tb", 0.7992, 0.3901, 0.1235], ["O", 0.9289, 0.0325, 0.1619], ["Tb", 0.0991, 0.9986, 0.7532], ["O", 0.8145, 0.8331, 0.8846], ["O", 0.0845, 0.6961, 0.5799], ["O", 0.6395, 0.0665, 0.0584], ["O", 0.1699, 0.5646, 0.045], ["Tb", 0.6354, 0.4764, 0.7725], ["Tb", 0.9003, 0.3076, 0.4803], ["O", 0.1777, 0.6765, 0.3735], ["O", 0.9546, 0.0974, 0.891], ["Be", 0.3462, 0.1661, 0.8283], ["O", 0.8927, 0.4507, 0.313], ["O", 0.4393, 0.7909, 0.8283], ["Be", 0.1376, 0.7306, 0.7166], ["Be", 0.1343, 0.0283, 0.3542], ["Tb", 0.2468, 0.298, 0.3464], ["O", 0.1271, 0.9058, 0.2804], ["Be", 0.9217, 0.1545, 0.2456], ["O", 0.2228, 0.1971, 0.1604], ["O", 0.4183, 0.6155, 0.3005], ["Be", 0.3015, 0.8066, 0.8412], ["Be", 0.6977, 0.6919, 0.2235], ["O", 0.9693, 0.2709, 0.1763], ["O", 0.989, 0.7007, 0.9655], ["O", 0.5751, 0.7726, 0.2329], ["Be", 0.2642, 0.6904, 0.041], ["O", 0.5162, 0.3902, 0.6091], ["Be", 0.8839, 0.5056, 0.6589], ["O", 0.6056, 0.3388, 0.127], ["Be", 0.412, 0.3203, 0.672], ["O", 0.6724, 0.4222, 0.4246], ["O", 0.7809, 0.7893, 0.1394], ["O", 0.0152, 0.8083, 0.7595], ["O", 0.7581, 0.654, 0.3542], ["Tb", 0.3102, 0.4421, 0.9162], ["Be", 0.95, 0.0494, 0.5316], ["O", 0.0051, 0.0871, 0.3705], ["Be", 0.2755, 0.5475, 0.6818], ["O", 0.2512, 0.7371, 0.182], ["O", 0.6439, 0.0205, 0.3311], ["O", 0.8526, 0.7711, 0.5684], ["Be", 0.2893, 0.6604, 0.2914], ["Be", 0.275, 0.8746, 0.2308], ["Be", 0.3531, 0.1233, 0.6251], ["Be", 0.4854, 0.6897, 0.9086], ["O", 0.2618, 0.0813, 0.3568], ["Tb", 0.5063, 0.55, 0.4778], ["Be", 0.7779, 0.5128, 0.3994], ["O", 0.6923, 0.568, 0.143], ["O", 0.3914, 0.0033, 0.5541], ["Tb", 0.7884, 0.6553, 0.9929], ["O", 0.3403, 0.2475, 0.5531], ["O", 0.1873, 0.0313, 0.9388], ["O", 0.0963, 0.3326, 0.4702], ["O", 0.9885, 0.1639, 0.6267], ["O", 0.58, 0.2134, 0.4888], ["O", 0.4583, 0.1893, 0.7391], ["O", 0.2498, 0.1298, 0.7288], ["O", 0.8973, 0.8597, 0.3342], ["O", 0.8316, 0.5748, 0.7739], ["O", 0.4324, 0.155, 0.1974], ["Tb", 0.7237, 0.7517, 0.7204], ["Be", 0.3432, 0.2461, 0.0987], ["O", 0.9743, 0.404, 0.6988], ["Tb", 0.5861, 0.2382, 0.2905], ["Tb", 0.633, 0.0928, 0.64], ["Tb", 0.7097, 0.8463, 0.4378], ["O", 0.3657, 0.2215, 0.9557], ["O", 0.8017, 0.0533, 0.5106], ["Tb", 0.9588, 0.6552, 0.4182], ["Tb", 0.435, 0.8123, 0.6277], ["O", 0.2396, 0.804, 0.9632], ["O", 0.8624, 0.5147, 0.5248], ["O", 0.3179, 0.6174, 0.5702], ["O", 0.3942, 0.6256, 0.9953], ["O", 0.6216, 0.8977, 0.6301], ["Tb", 0.5341, 0.9597, 0.1761], ["O", 0.1328, 0.4364, 0.2461], ["Tb", 0.5822, 0.2303, 0.9466], ["Tb", 0.8615, 0.2397, 0.7836], ["Be", 0.4753, 0.7576, 0.331], ["Be", 0.124, 0.7601, 0.2565], ["O", 0.6181, 0.6471, 0.8966], ["O", 0.3167, 0.9628, 0.1326], ["Tb", 0.1454, 0.295, 0.6548], ["O", 0.0074, 0.6991, 0.2049], ["Be", 0.4579, 0.2941, 0.4935], ["O", 0.5053, 0.4169, 0.9], ["Be", 0.2002, 0.6681, 0.5086], ["Be", 0.2066, 0.4675, 0.1404], ["Be", 0.005, 0.3935, 0.2466], ["Be", 0.9751, 0.9636, 0.2826], ["O", 0.2393, 0.8334, 0.7198], ["O", 0.3763, 0.875, 0.3352], ["O", 0.3089, 0.414, 0.7155], ["O", 0.1856, 0.602, 0.7764], ["O", 0.7101, 0.1192, 0.8197], ["Be", 0.3053, 0.0901, 0.2065], ["Tb", 0.5028, 0.5204, 0.1283], ["O", 0.7439, 0.3113, 0.6343], ["Be", 0.6421, 0.3363, 0.5389], ["Be", 0.7542, 0.0869, 0.3853], ["Tb", 0.0253, 0.5154, 0.8649]]}, "run_times": ["r²SCAN and HSE06 on the channel's crystal in our DFT code (4 atoms): 11 s on 16 vCPUs (Intel Xeon).", "melt, quench and vibrations of the glass with PET-MAD, 6 runs (121 atoms): 1,075 to 2,117 s each on 4 vCPUs (Intel Xeon).", "r²SCAN relaxation of the glass in our DFT code, 6 runs (121 atoms): 95 to 369 s each on 16 vCPUs (AMD EPYC, Intel Xeon).", "levels of the glass in our DFT code, once with HSE06 and twice with dielectric-dependent PBE0, 6 runs (121 atoms): 212 to 403 s each on 16 vCPUs (AMD EPYC, Intel Xeon).", "melt and quench of the insulator on the channel with PET-MAD, 10 runs (298 atoms): 808 to 1,877 s each on 16 vCPUs (AMD EPYC, Intel Xeon).", "r²SCAN relaxation of the stack in our DFT code, 10 runs (388 atoms): 282 to 616 s each on 16 vCPUs (AMD EPYC, Intel Xeon)."]}